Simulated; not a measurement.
{"formula": "Ag2Al2Te3Se", "space_group": "C2", "property": "infrared spectrum", "method": {"name": "r²SCAN+rVV10, from the harmonic vibrations at Γ and the Born charges, with the response to a field in r²SCAN", "program": "dft", "known_error": "In our tests of r²SCAN on 200 measured infrared and Raman lines of 41 crystals, half of the frequencies were within 1.6% and nine in ten within 7%, soft ones worst, but no intensity was compared with a measurement."}, "notes": ["By symmetry, the optical modes are 10A + 11B, seen in both Raman and infrared spectra.", "Only a few kinds of bond are examined in naming a mode's motion, so it may also stretch others.", "The lines are at their harmonic, transverse frequencies. Stability away from Γ wasn't calculated. Intensities are areas, averaged over directions and for a mole of the formula as it's written. A relative one has the largest as 100. Brackets give the direction of the field that is absorbed. Only the main shares of the kinetic energy are given.", "The values leave out spin–orbit coupling.", "The remaining notes are on the crystal's structure and ground state.", "r²SCAN+rVV10 puts Cu's and Ag's filled d levels too high, so such a compound's gap is typically 0.6 to 1.1 eV too narrow, and can close.", "With spin–orbit coupling a gap in r²SCAN+rVV10 is usually too narrow, so it needn't be nearer the real one than the gap without."], "caution": "Some of these results are doubtful; see the notes after them.", "structure": {"cell": {"a": 13.175, "b": 6.289, "c": 6.218, "beta": 117.11}, "sites": [["Ag", "4c", 0.1188, 0, 0.8582], ["Al", "4c", 0.1205, 0.4774, 0.3822], ["Te", "2a", 0, 0.7102, 0], ["Te", "4c", 0.25, 0.7346, 0.7307], ["Se", "2b", 0, 0.27, 0.5]], "relaxed_in": "r²SCAN+rVV10", "starting_structure": "a calculated one from the Open Quantum Materials Database"}, "values": {"infrared_active_lines": 21, "strongest_line_cm-1": 327, "its_intensity_km_per_mol": 560, "total_intensity_km_per_mol": 1818, "highest_polar_longitudinal_frequency_cm-1": 354, "lines": [{"frequency_cm-1": 27, "symmetry": "A (∥ b)", "relative_intensity": 0, "raman_active": true, "kinetic_energy": "Ag 58%, Te 34%"}, {"frequency_cm-1": 29, "symmetry": "B (⊥ b)", "relative_intensity": 0, "raman_active": true, "kinetic_energy": "Ag 58%, Te 31%"}, {"frequency_cm-1": 56, "symmetry": "A (∥ b)", "relative_intensity": 0, "raman_active": true, "kinetic_energy": "Ag 75%, Te 19%"}, {"frequency_cm-1": 58, "symmetry": "B (⊥ b)", "relative_intensity": 0, "raman_active": true, "kinetic_energy": "Ag 43%, Te 38%"}, {"frequency_cm-1": 77, "symmetry": "A (∥ b)", "relative_intensity": 0, "raman_active": true, "kinetic_energy": "Te 57%, Ag 32%"}, {"frequency_cm-1": 81, "symmetry": "B (⊥ b)", "relative_intensity": 1, "raman_active": true, "kinetic_energy": "Te 35%, Ag 30%, Se 20%"}, {"frequency_cm-1": 122, "symmetry": "B (⊥ b)", "relative_intensity": 4, "raman_active": true, "kinetic_energy": "Te 53%, Ag 40%"}, {"frequency_cm-1": 123, "symmetry": "A (∥ b)", "relative_intensity": 3, "raman_active": true, "kinetic_energy": "Te 53%, Ag 39%"}, {"frequency_cm-1": 128, "symmetry": "B (⊥ b)", "relative_intensity": 0, "raman_active": true, "kinetic_energy": "Te 74%, Ag 16%"}, {"frequency_cm-1": 132, "symmetry": "B (⊥ b)", "relative_intensity": 5, "raman_active": true, "kinetic_energy": "Te 69%, Ag 28%"}, {"frequency_cm-1": 135, "symmetry": "A (∥ b)", "relative_intensity": 0, "raman_active": true, "kinetic_energy": "Te 83%, Ag 15%"}, {"frequency_cm-1": 138, "symmetry": "A (∥ b)", "relative_intensity": 3, "raman_active": true, "kinetic_energy": "Te 59%, Ag 41%"}, {"frequency_cm-1": 149, "symmetry": "B (⊥ b)", "relative_intensity": 7, "raman_active": true, "kinetic_energy": "Se 70%, Ag 24%"}, {"frequency_cm-1": 152, "symmetry": "A (∥ b)", "relative_intensity": 0, "raman_active": true, "kinetic_energy": "Se 67%, Te 18%"}, {"frequency_cm-1": 167, "symmetry": "B (⊥ b)", "relative_intensity": 0, "raman_active": true, "kinetic_energy": "Te 60%, Se 36%"}, {"frequency_cm-1": 289, "symmetry": "B (⊥ b)", "relative_intensity": 82, "raman_active": true, "kinetic_energy": "Al 81%, Te 19%"}, {"frequency_cm-1": 300, "symmetry": "A (∥ b)", "relative_intensity": 42, "raman_active": true, "kinetic_energy": "Al 84%, Te 16%"}, {"frequency_cm-1": 316, "symmetry": "B (⊥ b)", "relative_intensity": 22, "raman_active": true, "kinetic_energy": "Al 83%", "motion": "stretches Al–Se"}, {"frequency_cm-1": 317, "symmetry": "A (∥ b)", "relative_intensity": 27, "raman_active": true, "kinetic_energy": "Al 93%"}, {"frequency_cm-1": 327, "symmetry": "B (⊥ b)", "relative_intensity": 100, "raman_active": true, "kinetic_energy": "Al 83%", "motion": "stretches Al–Se"}, {"frequency_cm-1": 343, "symmetry": "A (∥ b)", "relative_intensity": 27, "raman_active": true, "kinetic_energy": "Al 90%", "motion": "stretches Al–Se"}]}, "ground_state": {"method": "r²SCAN+rVV10", "program": "dft", "energy_above_hull_meV_per_atom": 15, "magnetic_order": "none"}, "notes_on_the_results": {"notes": ["The second strongest line, at 289 cm⁻¹, is 82% as strong as the strongest, so a small error could make them change places.", "The Born charges, as means over directions and each element's atoms, are 1.09 for Ag, 2.50 for Al, −1.67 for Te and −2.15 for Se. A line's dipole needn't follow from the mean Born charges, since their principal values run from −2.36 to −1.06 for Te and from −2.92 to −1.52 for Se."]}, "run_times": {"this_property": ["r²SCAN+rVV10 finite-difference Γ-point phonons with their ground state (8 atoms, 72 k-points): 73 s on 16 vCPUs (AMD EPYC).", "r²SCAN DFPT permittivity and Born charges with their ground state (8 atoms, 72 k-points, 6×6×6 k-mesh for the density and further k-points of its own for the field's response): 59 s on 16 vCPUs (AMD EPYC).", "Together these used 35 vCPU-minutes."]}}